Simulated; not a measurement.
{"formula": "Al4GeS7", "space_group": "Pmn2_1", "property": "piezoelectric response", "method": {"name": "r²SCAN, from the Berry phases and stresses of strained cells, the Born charges and the vibrations at Γ, at 0 K", "program": "dft", "known_error": "In our tests of r²SCAN on three crystals like wurtzite, d₃₃ was 2 to 20% from the measured one, and a soft crystal's coefficients, or those whose electrons' and atoms' parts largely cancel, can be much further off."}, "notes": ["The coefficients are the independent ones of one domain, in Voigt's notation, with x along a and y in the plane of a and b. e is for a held strain, and d for a free crystal. Both change sign in the inverted crystal.", "The remaining notes are on the crystal's structure and ground state.", "The gap in r²SCAN is typically 20 to 30% too narrow, by our tests."], "caution": "Some of these results are doubtful; see the notes after them.", "values": {"largest_longitudinal_e_C_per_m2": 0.47, "largest_longitudinal_d_pC_per_N": null, "largest_shear_d_pC_per_N": null, "size_of_hydrostatic_d_pC_per_N": 7.8, "largest_longitudinal_g_mV_m_per_N": null, "largest_thickness_coupling_k2_percent": 6.3, "largest_shear_thickness_coupling_k2_percent": null, "largest_clamped_film_e31f_C_per_m2": null, "largest_harvesting_figure_GPa": null, "e_C_per_m2": {"e15": 0.31, "e24": 0.22, "e31": -0.04, "e32": 0.12, "e33": 0.47}, "d_pC_per_N": null, "elastic_constants_GPa": {"C11": 52.8, "C12": 19.0, "C13": 7.4, "C22": 56.4, "C23": 8.1, "C33": 55.6, "C44": 9.6, "C55": 7.4, "C66": 16.8}}, "structure": {"cell": {"a": 15.062, "b": 6.283, "c": 6.061}, "sites": [["Al", "4b", 0.1219, 0.1763, 0], ["Al", "4b", 0.2497, 0.3281, 0.4698], ["Ge", "2a", 0, 0.6766, 0.6667], ["S", "2a", 0, 0.324, 0.8476], ["S", "4b", 0.1165, 0.825, 0.9052], ["S", "4b", 0.1253, 0.1848, 0.3623], ["S", "4b", 0.2456, 0.3288, 0.8528]], "relaxed_in": "r²SCAN", "starting_structure": "a calculated one from the Alexandria database"}, "ground_state": {"method": "r²SCAN", "program": "dft", "energy_above_hull_meV_per_atom": 56, "magnetic_order": "none"}, "notes_on_the_results": {"notes": ["Strain coefficients, for a free crystal, as calculated but too unsure to count: d₁₅ = 42.3, d₂₄ = 23.1, d₃₁ = −2.7, d₃₂ = 1.9 and d₃₃ = 8.6 pC/N.", "The longitudinal e is largest in size along c, at +0.47 C/m². Of that, −0.44 comes from the electrons with the atoms held, and +0.91 from the atoms' shifts.", "A plate's most nearly longitudinal thickness vibration has a coupling k² of up to 6.3%, with the plate's normal along (x, y, z) = (0.56, 0.00, 0.83). Along it, the static permittivity with the cell held is 7.6, and the stiffness against stretching is 41 GPa. A shear thickness vibration's k² is too unsure to count as a result, since a small error in the forces would change it by more than a quarter.", "A clamped film's transverse coefficient e₃₁,f is too unsure to count as a result, since a small error in the forces would change it by more than a quarter.", "The strain coefficients d are too unsure to count one by one, since together they would change by more than a quarter with C₁₁, C₂₂, … C₆₆ each 1 GPa stiffer and the vibrations stiffer by their likely error. Most of that change comes from the vibrations, the lowest of which is at 26 cm⁻¹. So stiffened, the largest longitudinal d would be 10.7 pC/N, a plate's largest voltage coefficient g would be 146 mV m/N and the largest shear coefficient would be 24.6 pC/N. The hydrostatic coefficient, which is the polarisation that an equal pressure on all sides gives, is less sensitive, and is 7.8 pC/N in size. For a field along the polar axis, in whichever sense gives the larger result, the least of the three principal strain coefficients is −2.7 pC/N.", "Those oversensitive figures came out as follows: the shear k² 14.3%, e₃₁,f 0.37 C/m², e₃₁,f²/ε 1.6 GPa, the largest longitudinal d 17.2 pC/N, a plate's largest g 214.2 mV m/N and the largest shear coefficient 42.3 pC/N."]}, "run_times": {"this_property": ["r²SCAN DFPT Γ-point phonons, permittivity and Born charges with their ground state (24 atoms, 18 k-points, further k-points of its own for the field's response): 56 s on 16 vCPUs (AMD EPYC).", "r²SCAN single point with Berry-phase polarisation, 6 runs (24 atoms, 32 k-points): 56 s to 2.1 min each on 4 vCPUs, summing to 8.6 min.", "r²SCAN single point with Berry-phase polarisation (24 atoms, 32 k-points): 24 s on 16 vCPUs (AMD EPYC).", "Together these used 56 vCPU-minutes."]}}